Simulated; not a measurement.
{"formula": "C11H10Cl2N2O9", "space_group": "P2_12_12", "property": "electric field gradients and quadrupole couplings", "method": {"name": "r²SCAN+rVV10", "program": "dft", "known_error": "In our tests on 74 crystals, 83 quadrupole couplings of various elements lay typically 10% from the measured ones, and within 25% four times in five, though small ones can be far off."}, "notes": ["The gradients are for atoms at rest. Vzz is the tensor's principal value of largest size. A coupling is the size of eQVzz/h, for the isotope's tabulated quadrupole moment Q (Stone, IAEA, INDC(NDS)-0833, 2021). A site's number counts its element's sites in the structure's order.", "Our tests had no ²H, and no ¹⁴N in a molecule. Where water or a CH₃, NH₃ or NH₄ group turns, a measured coupling is an average, and can be far smaller.", "The remaining notes are on the crystal's structure and ground state.", "In a crystal of molecules, the gap in r²SCAN+rVV10 was typically 35 to 45% narrower than by G₀W₀ in our tests."], "caution": "Some of these results are doubtful; see the notes after them.", "structure": {"cell": {"a": 8.43, "b": 14.665, "c": 5.521}, "sites": [["C", "2a", 0, 0, 0.2364], ["C", "4c", 0.128, 0.9528, 0.1011], ["C", "4c", 0.1131, 0.3691, 0.1036], ["C", "4c", 0.1763, 0.4447, 0.2148], ["C", "4c", 0.1942, 0.8757, 0.2045], ["C", "4c", 0.1927, 0.9873, 0.8882], ["H", "4c", 0.0101, 0.3325, 0.1688], ["H", "4c", 0.1241, 0.4706, 0.38], ["H", "4c", 0.1487, 0.8445, 0.3682], ["H", "4c", 0.1449, 0.0483, 0.8061], ["H", "4c", 0.1329, 0.2803, 0.8204], ["O", "2a", 0, 0, 0.4566], ["O", "4c", 0.099, 0.7491, 0.7051], ["O", "4c", 0.1076, 0.588, 0.6667], ["O", "4c", 0.1642, 0.169, 0.2043], ["O", "4c", 0.2471, 0.6809, 0.3889], ["N", "4c", 0.1809, 0.3367, 0.9006], ["Cl", "4c", 0.1978, 0.6713, 0.64]], "relaxed_in": "r²SCAN+rVV10", "starting_structure": "a measured one from the Crystallography Open Database"}, "values": {"sites": {"C1": {"Vzz_1e21_V_per_m2": 4.61, "asymmetry": 0.04}, "C2": {"Vzz_1e21_V_per_m2": 2.29, "asymmetry": 0.33}, "C3": {"Vzz_1e21_V_per_m2": -3.63, "asymmetry": 0.76}, "C4": {"Vzz_1e21_V_per_m2": 3.17, "asymmetry": 0.22}, "C5": {"Vzz_1e21_V_per_m2": -3.6, "asymmetry": 0.93}, "C6": {"Vzz_1e21_V_per_m2": 4.83, "asymmetry": 0.18}, "H1": {"Vzz_1e21_V_per_m2": 2.74, "asymmetry": 0.08, "isotope": "2H", "quadrupole_coupling_size_MHz": 0.19, "highest_NQR_line_MHz": 0.146}, "H2": {"Vzz_1e21_V_per_m2": 2.78, "asymmetry": 0.04, "isotope": "2H", "quadrupole_coupling_size_MHz": 0.192, "highest_NQR_line_MHz": 0.146}, "H3": {"Vzz_1e21_V_per_m2": 2.68, "asymmetry": 0.07, "isotope": "2H", "quadrupole_coupling_size_MHz": 0.185, "highest_NQR_line_MHz": 0.142}, "H4": {"Vzz_1e21_V_per_m2": 2.76, "asymmetry": 0.05, "isotope": "2H", "quadrupole_coupling_size_MHz": 0.191, "highest_NQR_line_MHz": 0.145}, "H5": {"Vzz_1e21_V_per_m2": 3.05, "asymmetry": 0.14, "isotope": "2H", "quadrupole_coupling_size_MHz": 0.211, "highest_NQR_line_MHz": 0.165}, "O1": {"Vzz_1e21_V_per_m2": -17.8, "asymmetry": 0.3, "isotope": "17O", "quadrupole_coupling_size_MHz": 11.0, "highest_NQR_line_MHz": 3.24}, "O2": {"Vzz_1e21_V_per_m2": 19.7, "asymmetry": 0.03, "isotope": "17O", "quadrupole_coupling_size_MHz": 12.2, "highest_NQR_line_MHz": 3.66}, "O3": {"Vzz_1e21_V_per_m2": 19.5, "asymmetry": 0.0, "isotope": "17O", "quadrupole_coupling_size_MHz": 12.0, "highest_NQR_line_MHz": 3.61}, "O4": {"Vzz_1e21_V_per_m2": 19.5, "asymmetry": 0.01, "isotope": "17O", "quadrupole_coupling_size_MHz": 12.1, "highest_NQR_line_MHz": 3.63}, "O5": {"Vzz_1e21_V_per_m2": 19.7, "asymmetry": 0.01, "isotope": "17O", "quadrupole_coupling_size_MHz": 12.2, "highest_NQR_line_MHz": 3.65}, "N": {"Vzz_1e21_V_per_m2": 1.85, "asymmetry": 0.37, "isotope": "14N", "quadrupole_coupling_size_MHz": 0.916, "highest_NQR_line_MHz": 0.772}, "Cl": {"Vzz_1e21_V_per_m2": -0.34, "asymmetry": 0.77, "Vzz_axis": "at 23° to its shortest bond (to O)", "isotope": "35Cl", "quadrupole_coupling_size_MHz": 0.671, "highest_NQR_line_MHz": 0.367}}}, "ground_state": {"method": "r²SCAN+rVV10", "program": "dft", "energy_above_hull_meV_per_atom": 678, "magnetic_order": "none"}, "notes_on_the_results": {"notes": ["By Löwdin's projections, Cl's p orbital along the axis of Vzz holds 1.01 electrons, and the two across it 1.01 each on average. These counts move charge from anions to cations, so they compare only between sites with like neighbours, and to about 0.03 electron. In our tests an imbalance of under 0.2 electron followed the gradient poorly.", "Where the asymmetry is near 1, Vzz's sign and axis say little.", "The remaining notes are on the crystal's structure and ground state.", "Its volume ends 6% smaller than in the measured structure from which it began. The calculation leaves out thermal and zero-point expansion."]}, "run_times": {"this_property": ["r²SCAN+rVV10 single point with electric field gradients (68 atoms, 60 k-points): 51 s on 16 vCPUs (Intel Xeon).", "r²SCAN+rVV10 single point (68 atoms, 60 k-points): 47 s on 16 vCPUs (Intel Xeon).", "Together these used 26 vCPU-minutes."]}}